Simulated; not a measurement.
{"formula": "KBaPuBr6", "space_group": "P4_2nm", "property": "orbital make-up of the electronic states", "method": {"name": "r²SCAN+U (U = 1 eV on Pu), with Löwdin's projections of the states", "program": "dft", "known_error": "We haven't tested it with a U on an f shell, and without a U another choice of orbitals often changes a share by 10 to 60% of itself, and typically moves a centre by 0.1 eV, or by 0.3 for an early metal's d and 0.7 for a metal's p."}, "notes": ["The DFT code projects the states on free atoms' orbitals, made orthogonal by Löwdin's method, and our own script averages over energy, so counts and shares are approximate.", "A shell's centre is the mean energy of the middle 80% of its filled states, over all its element's atoms, and its marks are the means around their 10% and 90% points. Its count includes its share of the bonds, so a formally empty shell has one too.", "Energies are from the valence-band top, and states are counted down to −12 eV, or −17 for K 3p, Ba 5p, Pu 6d and Br 4p. A shell may have gaps between its marks, so its centre is a mean and needn't be a level. Weight in a distant band can pull a mark far out, and the centre too.", "The U lowers the filled states of the shell that it acts on and raises the empty ones, so these figures depend on its size.", "In reality the 5f states of Pu are much changed by spin–orbit coupling and by correlation, which are left out, so their figures are only a rough guide.", "The shares of the highest filled and the lowest empty state are means over any states that are degenerate with them. Those within 0.3 eV can differ, since a flatter band nearby can outweigh that state.", "The rest of the states lies in shells that aren't named, such as most elements' outer s, or in no orbital, as between the atoms. Most metals' empty p shells aren't projected on, so their neighbours' counts and shares take in part of that weight.", "The empty d shell of Ba is projected on for the shares, and not for the counts.", "The d shells of Ba and Pu are wide enough to take in part of the neighbours' states, so their weight in the filled states can be too high.", "These states are calculated without spin–orbit coupling, which would split Ba 5p and Br 4p.", "The remaining notes are on the crystal's structure and ground state.", "With spin–orbit coupling a gap in r²SCAN+U is usually too narrow, so it needn't be nearer the real one than the gap without.", "r²SCAN+U can choose the wrong magnetic order, or give one to a crystal that really has none."], "caution": "The crystal's structure or ground state is in some doubt; see the notes after the results.", "values": {"filled_shells": {"K 3p": {"electrons_per_atom": 6.0, "centre_eV": -12.53, "lower_mark_eV": -12.6, "upper_mark_eV": -12.5}, "Ba 5p": {"electrons_per_atom": 6.0, "centre_eV": -12.02, "lower_mark_eV": -12.7, "upper_mark_eV": -12.0}, "Pu 6d": {"electrons_per_atom": 1.8, "centre_eV": null, "lower_mark_eV": null, "upper_mark_eV": -1.9}, "Pu 5f": {"electrons_per_atom": 5.2, "centre_eV": -0.52, "lower_mark_eV": -1.8, "upper_mark_eV": 0.0}, "Br 4p": {"electrons_per_atom": 5.6, "centre_eV": -1.79, "lower_mark_eV": -2.6, "upper_mark_eV": -1.1}}, "shares_within_0.3_eV_of_the_valence_band_top_percent": {"Pu 5f": 86, "Br 4p": 13, "the rest": 1}, "shares_within_0.3_eV_of_the_conduction_band_bottom_percent": {"Pu 5f": 92, "Br 4p": 6, "the rest": 1}, "shares_of_the_highest_filled_state_percent": {"Pu 5f": 98, "Br 4p": 1}, "shares_of_the_lowest_empty_state_percent": {"Pu 5f": 93, "Br 4p": 5, "the rest": 2}, "other_spins_edge_below_the_valence_band_top_eV": 0.81, "other_spins_edge_above_the_conduction_band_bottom_eV": 1.7, "top_and_bottom_have_opposite_spins": false}, "structure": {"cell": {"a": 7.252, "c": 14.363}, "sites": [["K", "2a", 0, 0, 0], ["Ba", "2a", 0, 0, 0.3323], ["Pu", "2a", 0, 0, 0.666], ["Br", "4c", 0.1856, 0.1856, 0.5142], ["Br", "4c", 0.1883, 0.1883, 0.8166], ["Br", "4c", 0.218, 0.218, 0.1687]], "relaxed_in": "r²SCAN+U (U = 1 eV on Pu)", "starting_structure": "a calculated one from the Alexandria database"}, "ground_state": {"method": "r²SCAN+U", "program": "dft", "energy_above_hull_meV_per_atom": 55, "magnetic_order": "ferromagnetic", "kind_of_order_is_decided_in_this_method": false}, "notes_on_the_results": {"notes": ["Part of Pu 6d lies far down, among the s bands, which pull its lower mark down to −14.1 eV, and can pull its centre too, which comes out at −4.42 eV, so neither is given as a value.", "The highest energy at which K 3p holds most of the states is −12.51 eV, and the next band begins 0.40 eV above that. The highest energy at which Ba 5p holds most of the states is −11.96 eV, and the next band begins 8.70 eV above that.", "The remaining notes are on the crystal's structure and ground state.", "The ground state's moments on plutonium are the spins alone, without the orbital moments that spin–orbit coupling brings. The real moments on plutonium, and their order, may be quite different, or they may vanish.", "The magnetic order is undecided, since the lowest states are too close to rank with confidence. The spins lie 7.3 Å or more apart and hardly couple, so they would be paramagnetic at all but the lowest temperatures.", "The electrons with a U may settle in several states, and this is the lowest that a search found in this cell."]}, "run_times": {"this_property": ["r²SCAN+U single point with density of states, 2 runs (18 atoms, 48 k-points, 256-point k-mesh for the density of states, spin-polarised): 2.1 to 4.4 min each on 16 vCPUs.", "Of these, the runs added for the analysis of the shells (methods run: r²SCAN+U) used 34 vCPU-minutes.", "Of these, the runs added for the analysis of the band edges (methods run: r²SCAN+U) used 70 vCPU-minutes.", "A calculation may also rest on runs that weren't added for it."]}}